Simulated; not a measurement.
{"series": "Wet etching by HF, with no further water molecules: Si–SiH₃, with OH or SiH₃ on the centre", "what_changes": "the number of SiH₃ groups on the centre", "about": "These values are gathered from the members' own records, and the series may have further members that aren't given here. A pair of members is compared in the methods that have both. The methods disagree on it if two put it in opposite orders, each by more than any stated margin, and it's otherwise too close to tell if one is within that margin. Signs are counted likewise. A percentage is null where the mean size is within the margin. Agreement between methods doesn't show that they're right.", "quantities": [{"quantity": "the free-energy barrier at 25 °C, in kJ/mol, as the largest rise from the separate reactants, their complex or an intermediate", "methods_and_checks": ["Each cluster is a free molecule, whose name gives the bond that breaks after a dash, or as atoms 1 and 2 of its SMILES, and one step's rate isn't a film's etch rate. The functionals' values are def2-TZVPD single points by PySCF 2.15.1, in SMD water unless another continuum is named, on B3LYP-D4's structures, which a learned potential proposed, and with B3LYP-D4's vibrations. Any CCSD(T) is Psi4 1.11's DLPNO, with MP2's correction to the basis limit and ωB97M-V's solvation. The separate reactants are the cluster alone, and the etchant with its waters, each at 1 mol/L but for water, which is pure. Every method's barrier is along the path whose top is the lowest found by ωB97M-V, though it may start from a minimum beside that path, and every method's highest free energy is on that same path, which needn't be the lowest by the other methods. These calculations missed their check against measurements. ωB97M-V's barriers are 13 kJ/mol (17%) off on average for molecules in water, and order 49 of 53 clearly different pairs rightly, but its differences are about as far off as the measured ones are large. Against films' etch rates it's 27 kJ/mol (30%) off for Si, Ge and their compounds, and 44 (54%) too low for metals' oxides. It orders only 24 of 35 clear pairs of films rightly, and wrongly makes nitride faster than silica in dilute HF, and Ge slower than Si in H₂O₂."], "members": [{"member": "Si(OH)₃–SiH₃", "note": "Direct.", "ωB97M-V": 163.3, "PBE0-D3(BJ)": 159.6, "r²SCAN-D4": 140.4, "LC-ωPBE-D3(BJ)": 166.1, "CCSD(T)": 177.5, "ωB97M-V in C-PCM": 164.5}, {"member": "Si(SiH₃)(OH)₂–SiH₃", "note": "Direct.", "ωB97M-V": 152.6, "PBE0-D3(BJ)": 151.3, "r²SCAN-D4": 132.9, "LC-ωPBE-D3(BJ)": 157.1, "CCSD(T)": 168.3, "ωB97M-V in C-PCM": 154.5}, {"member": "Si(SiH₃)₂(OH)–SiH₃", "note": "Direct.", "ωB97M-V": 160.6, "PBE0-D3(BJ)": 162.9, "r²SCAN-D4": 146.3, "LC-ωPBE-D3(BJ)": 165.7, "CCSD(T)": 177.0, "ωB97M-V in C-PCM": 163.1}], "agreement": {"margin": 4.0, "all methods": {"on_each_member's_sign": {"agree": 3, "disagree": 0}, "on_each_pair's_order": {"agree": 2, "disagree": 0, "too_close_to_tell": 1}}, "PBE0-D3(BJ) against ωB97M-V": {"on_each_member's_sign": {"agree": 3, "disagree": 0}, "on_each_pair's_order": {"agree": 2, "disagree": 0, "too_close_to_tell": 1}, "mean_difference": -0.9, "mean_absolute_difference_as_percent_of_the_mean_size": 1.5, "mean_absolute_difference_in_changes_between_members_as_percent_of_their_mean_size": 56.1}, "r²SCAN-D4 against ωB97M-V": {"on_each_member's_sign": {"agree": 3, "disagree": 0}, "on_each_pair's_order": {"agree": 2, "disagree": 0, "too_close_to_tell": 1}, "mean_difference": -19.0, "mean_absolute_difference_as_percent_of_the_mean_size": 11.9, "mean_absolute_difference_in_changes_between_members_as_percent_of_their_mean_size": 80.4}, "LC-ωPBE-D3(BJ) against ωB97M-V": {"on_each_member's_sign": {"agree": 3, "disagree": 0}, "on_each_pair's_order": {"agree": 2, "disagree": 0, "too_close_to_tell": 1}, "mean_difference": 4.13, "mean_absolute_difference_as_percent_of_the_mean_size": 2.6, "mean_absolute_difference_in_changes_between_members_as_percent_of_their_mean_size": 21.5}, "CCSD(T) against ωB97M-V": {"on_each_member's_sign": {"agree": 3, "disagree": 0}, "on_each_pair's_order": {"agree": 2, "disagree": 0, "too_close_to_tell": 1}, "mean_difference": 15.4, "mean_absolute_difference_as_percent_of_the_mean_size": 9.7, "mean_absolute_difference_in_changes_between_members_as_percent_of_their_mean_size": 20.6}, "ωB97M-V in C-PCM against ωB97M-V": {"on_each_member's_sign": {"agree": 3, "disagree": 0}, "on_each_pair's_order": {"agree": 2, "disagree": 0, "too_close_to_tell": 1}, "mean_difference": 1.87, "mean_absolute_difference_as_percent_of_the_mean_size": 1.2, "mean_absolute_difference_in_changes_between_members_as_percent_of_their_mean_size": 12.1}}}, {"quantity": "the path's highest free energy above the separate reactants at 25 °C, in kJ/mol", "methods_and_checks": ["Each cluster is a free molecule, whose name gives the bond that breaks after a dash, or as atoms 1 and 2 of its SMILES, and one step's rate isn't a film's etch rate. The functionals' values are def2-TZVPD single points by PySCF 2.15.1, in SMD water unless another continuum is named, on B3LYP-D4's structures, which a learned potential proposed, and with B3LYP-D4's vibrations. Any CCSD(T) is Psi4 1.11's DLPNO, with MP2's correction to the basis limit and ωB97M-V's solvation. The separate reactants are the cluster alone, and the etchant with its waters, each at 1 mol/L but for water, which is pure. Every method's barrier is along the path whose top is the lowest found by ωB97M-V, though it may start from a minimum beside that path, and every method's highest free energy is on that same path, which needn't be the lowest by the other methods. These calculations missed their check against measurements. ωB97M-V's barriers are 13 kJ/mol (17%) off on average for molecules in water, and order 49 of 53 clearly different pairs rightly, but its differences are about as far off as the measured ones are large. Against films' etch rates it's 27 kJ/mol (30%) off for Si, Ge and their compounds, and 44 (54%) too low for metals' oxides. It orders only 24 of 35 clear pairs of films rightly, and wrongly makes nitride faster than silica in dilute HF, and Ge slower than Si in H₂O₂."], "members": [{"member": "Si(OH)₃–SiH₃", "ωB97M-V": 163.3, "PBE0-D3(BJ)": 159.6, "r²SCAN-D4": 140.4, "LC-ωPBE-D3(BJ)": 166.1, "CCSD(T)": 177.5, "ωB97M-V in C-PCM": 164.5}, {"member": "Si(SiH₃)(OH)₂–SiH₃", "ωB97M-V": 152.6, "PBE0-D3(BJ)": 151.3, "r²SCAN-D4": 132.9, "LC-ωPBE-D3(BJ)": 157.1, "CCSD(T)": 168.3, "ωB97M-V in C-PCM": 154.5}, {"member": "Si(SiH₃)₂(OH)–SiH₃", "ωB97M-V": 160.6, "PBE0-D3(BJ)": 162.9, "r²SCAN-D4": 146.3, "LC-ωPBE-D3(BJ)": 165.7, "CCSD(T)": 177.0, "ωB97M-V in C-PCM": 163.1}], "agreement": {"margin": 4.0, "all methods": {"on_each_member's_sign": {"agree": 3, "disagree": 0}, "on_each_pair's_order": {"agree": 2, "disagree": 0, "too_close_to_tell": 1}}, "PBE0-D3(BJ) against ωB97M-V": {"on_each_member's_sign": {"agree": 3, "disagree": 0}, "on_each_pair's_order": {"agree": 2, "disagree": 0, "too_close_to_tell": 1}, "mean_difference": -0.9, "mean_absolute_difference_as_percent_of_the_mean_size": 1.5, "mean_absolute_difference_in_changes_between_members_as_percent_of_their_mean_size": 56.1}, "r²SCAN-D4 against ωB97M-V": {"on_each_member's_sign": {"agree": 3, "disagree": 0}, "on_each_pair's_order": {"agree": 2, "disagree": 0, "too_close_to_tell": 1}, "mean_difference": -19.0, "mean_absolute_difference_as_percent_of_the_mean_size": 11.9, "mean_absolute_difference_in_changes_between_members_as_percent_of_their_mean_size": 80.4}, "LC-ωPBE-D3(BJ) against ωB97M-V": {"on_each_member's_sign": {"agree": 3, "disagree": 0}, "on_each_pair's_order": {"agree": 2, "disagree": 0, "too_close_to_tell": 1}, "mean_difference": 4.13, "mean_absolute_difference_as_percent_of_the_mean_size": 2.6, "mean_absolute_difference_in_changes_between_members_as_percent_of_their_mean_size": 21.5}, "CCSD(T) against ωB97M-V": {"on_each_member's_sign": {"agree": 3, "disagree": 0}, "on_each_pair's_order": {"agree": 2, "disagree": 0, "too_close_to_tell": 1}, "mean_difference": 15.4, "mean_absolute_difference_as_percent_of_the_mean_size": 9.7, "mean_absolute_difference_in_changes_between_members_as_percent_of_their_mean_size": 20.6}, "ωB97M-V in C-PCM against ωB97M-V": {"on_each_member's_sign": {"agree": 3, "disagree": 0}, "on_each_pair's_order": {"agree": 2, "disagree": 0, "too_close_to_tell": 1}, "mean_difference": 1.87, "mean_absolute_difference_as_percent_of_the_mean_size": 1.2, "mean_absolute_difference_in_changes_between_members_as_percent_of_their_mean_size": 12.1}}}, {"quantity": "the free energy of the whole reaction with the neutral reagent, between separate molecules with no explicit water at 25 °C, in kJ/mol", "methods_and_checks": ["Each cluster is a free molecule, whose name gives the bond that breaks after a dash, or as atoms 1 and 2 of its SMILES, and one step's rate isn't a film's etch rate. The functionals' values are def2-TZVPD single points by PySCF 2.15.1, in SMD water unless another continuum is named, on B3LYP-D4's structures, which a learned potential proposed, and with B3LYP-D4's vibrations. Any CCSD(T) is Psi4 1.11's DLPNO, with MP2's correction to the basis limit and ωB97M-V's solvation. The separate reactants are the cluster alone, and the etchant with its waters, each at 1 mol/L but for water, which is pure.", "Against eight measured equilibria, ωB97M-V's net reactions are 28 kJ/mol (109%) too favourable for the four in which HF replaces a borate's OH, and 6 (47%) off on average for the rest.", "Against the NBS tables (Wagman et al., J. Phys. Chem. Ref. Data 11, Suppl. 2, 1982), ωB97M-V in SMD hydrates a lone HF 14 kJ/mol (43%) too weakly, and a water 4 kJ/mol (16%) too strongly, which by itself makes the side with HF too high."], "members": [{"member": "Si(OH)₃–SiH₃", "ωB97M-V": -163.8, "PBE0-D3(BJ)": -142.8, "r²SCAN-D4": -160.7, "LC-ωPBE-D3(BJ)": -148.9, "CCSD(T)": -160.9, "ωB97M-V in C-PCM": -165.5}, {"member": "Si(SiH₃)(OH)₂–SiH₃", "ωB97M-V": -163.4, "PBE0-D3(BJ)": -140.1, "r²SCAN-D4": -158.7, "LC-ωPBE-D3(BJ)": -147.7, "CCSD(T)": -158.3, "ωB97M-V in C-PCM": -165.0}, {"member": "Si(SiH₃)₂(OH)–SiH₃", "ωB97M-V": -133.3, "PBE0-D3(BJ)": -108.3, "r²SCAN-D4": -126.1, "LC-ωPBE-D3(BJ)": -116.9, "CCSD(T)": -126.3, "ωB97M-V in C-PCM": -134.7}], "agreement": {"margin": 4.0, "all methods": {"on_each_member's_sign": {"agree": 3, "disagree": 0}, "on_each_pair's_order": {"agree": 2, "disagree": 0, "too_close_to_tell": 1}}, "PBE0-D3(BJ) against ωB97M-V": {"on_each_member's_sign": {"agree": 3, "disagree": 0}, "on_each_pair's_order": {"agree": 2, "disagree": 0, "too_close_to_tell": 1}, "mean_difference": 23.1, "mean_absolute_difference_as_percent_of_the_mean_size": 15.0, "mean_absolute_difference_in_changes_between_members_as_percent_of_their_mean_size": 13.1}, "r²SCAN-D4 against ωB97M-V": {"on_each_member's_sign": {"agree": 3, "disagree": 0}, "on_each_pair's_order": {"agree": 2, "disagree": 0, "too_close_to_tell": 1}, "mean_difference": 5.0, "mean_absolute_difference_as_percent_of_the_mean_size": 3.3, "mean_absolute_difference_in_changes_between_members_as_percent_of_their_mean_size": 13.4}, "LC-ωPBE-D3(BJ) against ωB97M-V": {"on_each_member's_sign": {"agree": 3, "disagree": 0}, "on_each_pair's_order": {"agree": 2, "disagree": 0, "too_close_to_tell": 1}, "mean_difference": 15.7, "mean_absolute_difference_as_percent_of_the_mean_size": 10.2, "mean_absolute_difference_in_changes_between_members_as_percent_of_their_mean_size": 4.9}, "CCSD(T) against ωB97M-V": {"on_each_member's_sign": {"agree": 3, "disagree": 0}, "on_each_pair's_order": {"agree": 2, "disagree": 0, "too_close_to_tell": 1}, "mean_difference": 5.0, "mean_absolute_difference_as_percent_of_the_mean_size": 3.3, "mean_absolute_difference_in_changes_between_members_as_percent_of_their_mean_size": 13.4}, "ωB97M-V in C-PCM against ωB97M-V": {"on_each_member's_sign": {"agree": 3, "disagree": 0}, "on_each_pair's_order": {"agree": 2, "disagree": 0, "too_close_to_tell": 1}, "mean_difference": -1.57, "mean_absolute_difference_as_percent_of_the_mean_size": 1.0, "mean_absolute_difference_in_changes_between_members_as_percent_of_their_mean_size": 1.0}}}]}